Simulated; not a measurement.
{"formula": "Ce2HfTaN5", "space_group": "Cmc2_1", "property": "relaxed structure and formation energy", "method": {"name": "r²SCAN", "program": "dft", "known_error": "On compounds other than oxides and halides in our tests, it missed measured formation enthalpies by 0.06 eV per atom and volumes by 1.6% on average. Its competing phases and elements may have used any of our builds. Put on one zero, their energies agreed within 0.13 meV per atom in nine of ten, but about one magnetic run in fifty ended in another state."}, "notes": ["A learned potential took the relaxation's first steps, and DFT finished it. No distortion of lower symmetry was looked for, except any that an order of spins or orbitals brings, so the crystal may be unstable against one.", "The values with spin–orbit coupling rest on a further run, with no atom moved and the spins started along c. All the others leave it out.", "The hull is built from a list of measured and predicted phases of these elements, in the same method. Most of those were relaxed by a learned potential and then loosely by DFT, which in a few left the potential's cell as it was.", "In our tests the cohesive energies of 22 transition metals missed by 0.4 eV per atom on average, and a compound carries its elements' errors in proportion.", "A label such as Ce1 counts that element's sites, in the structure's order.", "The formation energy is relative to fcc Ce, hcp Hf, bcc Ta and N₂ molecules.", "Our list of phases has no other structure of this formula, so none was compared.", "r²SCAN leaves the 4f electron of trivalent Ce at the Fermi level, which can make an insulator a metal. A partly filled 4f shell has several states in r²SCAN, and a calculation can end in one that is up to 0.1 eV per atom above the lowest.", "r²SCAN can give a metal moments that are too large, or that the real one lacks, and can choose the wrong order.", "The moment on Ce is the spin alone, without the orbital moment, which opposes the spin and is usually larger."], "caution": "Some of these results are doubtful; see the notes after them.", "structure": {"cell": {"a": 3.394, "b": 13.647, "c": 10.743}, "sites": [["Ce", "4a", 0, 0.1135, 0], ["Ce", "4a", 0, 0.1439, 0.4177], ["Hf", "4a", 0, 0.2209, 0.6948], ["Ta", "4a", 0, 0.4818, 0.2333], ["N", "4a", 0, 0.0571, 0.6522], ["N", "4a", 0, 0.2778, 0.0506], ["N", "4a", 0, 0.3099, 0.3185], ["N", "4a", 0, 0.3769, 0.6914], ["N", "4a", 0, 0.4949, 0.9107]], "relaxed_in": "r²SCAN", "before_relaxation": {"source": "a calculated one from the Alexandria database", "space_group": "Cmc2_1", "cell": {"a": 3.4, "b": 13.548, "c": 10.583}, "sites": [["Ce", "4a", 0, 0.1104, 0], ["Ce", "4a", 0, 0.1453, 0.4065], ["Hf", "4a", 0, 0.2193, 0.6863], ["Ta", "4a", 0, 0.4764, 0.2298], ["N", "4a", 0, 0.0547, 0.6395], ["N", "4a", 0, 0.2778, 0.0416], ["N", "4a", 0, 0.3174, 0.3133], ["N", "4a", 0, 0.3755, 0.6916], ["N", "4a", 0, 0.4917, 0.9122]]}}, "values": {"formation_energy_eV_per_atom": -1.681, "energy_above_hull_meV_per_atom": 37, "cohesive_energy_eV_per_atom": 6.82, "band_gap_eV": 0.0, "states_at_fermi_level_per_eV_per_atom": 0.27, "unenhanced_sommerfeld_coefficient_mJ_per_K2_per_mol_of_atoms": 0.64, "density_g_per_cm3": 9.47, "volume_Å3_per_atom": 13.82, "magnetic_order": "antiferromagnetic", "kind_of_order_is_decided_in_this_method": false, "net_moment_μB_per_formula_unit": 0.0, "formation_energy_with_spin_orbit_eV_per_atom": -1.679, "band_gap_with_spin_orbit_eV": 0.0, "states_at_fermi_level_with_spin_orbit_per_eV_per_atom": 0.28, "dimensions_of_bonding": 3, "is_polar": true, "nearest_neighbours_Å": {"Ta–N": 1.93, "Hf–N": 2.13, "Ce–N": 2.31}, "neighbours": {"Ce1": "8 N at 2.31 to 2.84 Å, 5 Ce (2 at 3.39, 1 at 3.62 and 2 at 3.82 Å), 3 Hf (2 at 3.52 and 1 at 3.59 Å) and 4 Ta (2 at 3.52 and 2 at 3.58 Å)", "Ce2": "8 N at 2.46 to 2.98 Å, 3 Hf (1 at 3.16 and 2 at 3.47 Å), 5 Ce (2 at 3.39, 1 at 3.62 and 2 at 3.82 Å) and 2 Ta at 3.42 Å", "Hf": "6 N at 2.13 to 2.30 Å, 6 Ce at 3.16 to 3.59 Å, 2 Ta at 3.27 Å and 2 Hf at 3.39 Å [HfN₆ octahedron, angles 81 to 102°]", "Ta": "5 N (1 at 1.93, 3 at 1.98 and 1 at 2.52 Å), 2 Hf at 3.27 Å, 2 Ta at 3.39 Å and 6 Ce (2 at 3.42, 2 at 3.52 and 2 at 3.58 Å) [TaN₅ trigonal bipyramid]", "N1": "2 Ta at 1.98 Å (118° apart), 1 Hf at 2.28 Å and 2 Ce at 2.78 and 2.84 Å", "N2": "2 Hf at 2.30 Å and 3 Ce (1 at 2.31 and 2 at 2.46 Å)", "N3": "2 Hf at 2.20 Å (101° apart), 3 Ce (1 at 2.50 and 2 at 2.79 Å) and 1 Ta at 2.52 Å", "N4": "1 Ta at 1.98 Å, 1 Hf at 2.13 Å (Ta–N–Hf 166°) and 4 Ce (2 at 2.67 and 2 at 2.98 Å)", "N5": "1 Ta at 1.93 Å and 4 Ce (2 at 2.53 and 2 at 2.54 Å)"}, "lowest_mixture_of_other_formulas": [{"formula": "Ce3Ta2N6", "space_group": "I4/mmm", "share_of_atoms": 0.407, "formation_energy_eV_per_atom": -1.624, "structure_is_from": "the Materials Project"}, {"formula": "CeHf3N5", "space_group": "Cmcm", "share_of_atoms": 0.333, "formation_energy_eV_per_atom": -1.927, "structure_is_from": "our own calculations"}, {"formula": "CeTaN3", "space_group": "Pnma", "share_of_atoms": 0.185, "formation_energy_eV_per_atom": -1.554, "structure_is_from": "our own calculations"}, {"formula": "CeN", "space_group": "Fm-3m", "share_of_atoms": 0.074, "formation_energy_eV_per_atom": -1.7, "structure_is_from": "the Materials Project"}], "energy_above_that_mixture_meV_per_atom": 37}, "notes_on_the_results": {"notes": ["The states at the Fermi level are averaged over about 0.1 eV. Its bands overlap so little that this average may be what gives it most of them, so they and the Sommerfeld coefficient are only rough.", "Through its 8 N, Ce1 shares faces with 3 Ce, edges with 3 Ce, 3 Hf and 4 Ta, and corners with 4 Ce and 3 Hf. Through its 8 N, Ce2 shares faces with 3 Ce and 1 Hf, edges with 3 Ce, 2 Hf and 2 Ta, and corners with 4 Ce, 2 Hf and 3 Ta. Through its 6 N, Hf shares a face with 1 Ce, edges with 5 Ce, 2 Hf and 2 Ta, and corners with 5 Ce and 1 Ta. Through its 5 N, Ta shares edges with 6 Ce and 2 Hf, and corners with 3 Ce, 1 Hf and 2 Ta (Ta–N–Ta 118°).", "The magnetic order is undecided, since the lowest states are too close to rank with confidence.", "A distortion to a lower symmetry shifts atoms by up to 0.02 Å, which is averaged out in the structure that is given. Before that averaging, Ce1 has 8 N at 2.31 to 2.84 Å.", "Any gap is under 0.05 eV, as the valence and conduction bands touch or nearly do.", "With spin–orbit coupling any gap is at most 0.04 eV."]}, "run_times": {"relaxation_and_ground_state": ["The learned potential PET-MAD, first guess at the structure, which DFT may not use (18 atoms): 8 s on 4 vCPUs (AMD EPYC).", "r²SCAN single point, 2 runs (18 atoms): 47 s (180 k-points, light settings) and 72 s (81 k-points, spin-polarised) on 4 vCPUs (Intel Xeon).", "r²SCAN single point, 11 runs (spin-polarised): from 81 s (36 atoms, 96 k-points, light settings) to 10 min (36 atoms, 270 k-points) on 16 vCPUs (Intel Xeon), summing to 41 min.", "r²SCAN relaxation, 3 runs (18 atoms, spin-polarised): from 21 min (432 k-points, 8 steps) to 31 min (540 k-points, 8 steps) on 16 vCPUs (Intel Xeon), summing to 79 min.", "r²SCAN single point, 14 runs (spin-polarised): from 93 s (18 atoms, 180 k-points, light settings) to 9.8 min (18 atoms, 432 k-points) on 16 vCPUs (Intel Xeon), summing to 62 min.", "r²SCAN relaxation, 3 runs (36 atoms, 90 k-points, spin-polarised, 7 steps): 6.8 to 10 min each on 16 vCPUs (Intel Xeon), summing to 25 min.", "r²SCAN single point with band energies, 2 runs (18 atoms, 408 k-points, spin-polarised): 4.1 min (bands at 93 k-points) and 7.0 min (bands at 484 k-points) on 16 vCPUs (Intel Xeon).", "r²SCAN single point with density of states (18 atoms, 108 k-points, 864-point k-mesh for the density of states, spin-polarised): 18 min on 16 vCPUs (Intel Xeon).", "r²SCAN+SOC single point with density of states, with its SCF unconverged (18 atoms, 108 k-points, 864-point k-mesh for the density of states): 36 min on 16 vCPUs (Intel Xeon).", "r²SCAN+SOC single point with density of states (18 atoms, 108 k-points, 864-point k-mesh for the density of states): 90 min on 32 vCPUs (Intel Xeon).", "r²SCAN+SOC single point with band energies (18 atoms, 108 k-points, bands at 20 k-points): 4.9 min on 16 vCPUs (Intel Xeon).", "Together these used 122 vCPU-hours."]}}